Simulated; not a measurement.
{"material": "Mg₀.₁₂₅Zn₀.₈₇₅O/ZnO on GaN(0001)", "family": "junctions of wurtzite nitrides and oxides", "design": {"substrate": "GaN", "face": "0001", "first": "Mg0.125Zn0.875O", "second": "ZnO"}, "junction": "Mg₀.₁₂₅Zn₀.₈₇₅O/ZnO on GaN(0001)", "substrate": "GaN", "face": "0001", "method": "VASP. Each layer is strained to the substrate's lattice and relaxed in r²SCAN+rVV10. Its band edges are HSE06's, plus the shift that spin–orbit coupling gives the valence edge in r²SCAN. A superlattice of the two, relaxed in r²SCAN, lines them up. An alloy's conduction edge is the centre of its lowest unfolded valley.", "check_against_measurements": {"summary": "Against ten measured wurtzite junctions, all with GaN or ZnO as one side, changes in the barrier for holes were worse than predicting none. That comes from ScAlN on GaN, which missed a second-hand value (Jin et al., 2020, as quoted by Lonergan et al., 2026) by 0.79 eV. Our DFT code gives the same barrier within 0.01, and the cause is unchecked. Scandium was left out of these rules after that was seen. The other nine missed by 0.07 on average, where their measured barriers average only 0.11 and none is over 0.25, so they miss the bar too. Of four barriers for electrons, two came out at about half the measured value, and one at over twice it. Larger barriers are unchecked, and the gaps weren't scored.", "properties": {"barrier for electrons": {"bar": "missed, with only four measured junctions against the six needed, which were 0.18 eV off on barriers that average 0.33", "least_change_taken_as_resolved": "0.35 eV"}, "barrier for holes": {"bar": "missed, with an error in a change of 0.25 eV, or 0.09 without one junction with scandium, where predicting no change has 0.17 and the bar is half of that", "least_change_taken_as_resolved": "0.35 eV"}}, "failed": {"barrier for holes, counting one junction with scandium, which was then left out of the family": "an error in a change of 0.25 eV, against a bar of 0.09 and 0.17 for predicting no change"}}, "limits": "The atoms are at rest and the interfaces abrupt. Each layer is taken as coherent and uniform, whether or not it could be grown so. This method's gaps are mostly too small, by up to about 0.3 eV in cubic III–V compounds, 0.5 in cubic II–VI ones and 0.9 in ZnO, so it can close a narrow gap that is really open. On this polar face the layers' polarisation gives them fields. The barriers are the steps at the interfaces, without those. An alloy's small cell can split its top valence bands without any strain, which lifts its valence edge. The small cell also mixes the valleys, so the conduction edge can lie 0.3 eV above the cell's lowest level, and is then uncertain by about 0.1. The line-up is the mean over two cuts of the alloy's cell, of which the first is shown.", "definition": "A barrier is the step in energy that a carrier meets in passing from the first layer into the second, as the mean of the superlattice's two interfaces. For electrons it is the second layer's conduction edge less the first's, and for holes the first layer's valence edge less the second's.", "barriers_eV": {"HSE06": {"electrons": -0.162, "holes": -0.104}, "HSE06 with spin–orbit coupling": {"electrons": -0.162, "holes": -0.106}}, "alignment_as_calculated": "of type I, with both carriers in the second layer, though its smaller barrier is near enough to zero for the method's error to change the type", "fields_along_0001_in_the_superlattices_layers_MV_per_cm": [0.3, -0.5], "first_layer": {"material": "Mg0.125Zn0.875O", "cell": "one special quasirandom structure of 32 atoms", "unstrained_a_by_Vegards_law_A": 3.229, "mean_strain_in_plane_percent": -1.46, "strain_along_growth_axis_percent": 1.32, "mean_tensile_stress_in_plane_GPa": -3.5, "mean_bond_lengths_A": {"Mg–O": 1.947, "Zn–O": 1.961}, "band_gap_eV": {"HSE06": 2.743, "HSE06 with spin–orbit coupling": 2.728}, "HSE06_valleys_above_conduction_edge_eV": {"Γ": [0.0], "U": [4.64, 4.65, 4.64], "M": [5.33, 5.35, 5.33], "K": [6.29]}, "r2SCAN_splitting_of_top_two_valence_bands_by_strain_and_the_cells_low_symmetry_eV": 0.03, "structure_before_relaxing": {"cell_A": [[6.364, 0.0, 0.0], [-3.182, 5.511, 0.0], [0.0, 0.0, 10.516]], "symbols": ["Mg", "O", "Zn", "O", "Zn", "O", "Zn", "O", "Zn", "O", "Mg", "O", "Zn", "O", "Zn", "O", "Zn", "O", "Zn", "O", "Zn", "O", "Zn", "O", "Zn", "O", "Zn", "O", "Zn", "O", "Zn", "O"], "positions_A": [[0.0, 1.837, 1.315], [0.0, 1.837, 3.286], [1.591, 0.919, 3.944], [1.591, 0.919, 0.657], [0.0, 1.837, 6.573], [0.0, 1.837, 8.544], [1.591, 0.919, 9.202], [1.591, 0.919, 5.915], [-1.591, 4.593, 1.315], [-1.591, 4.593, 3.286], [0.0, 3.674, 3.944], [0.0, 3.674, 0.657], [-1.591, 4.593, 6.573], [-1.591, 4.593, 8.544], [0.0, 3.674, 9.202], [0.0, 3.674, 5.915], [3.182, 1.837, 1.315], [3.182, 1.837, 3.286], [4.773, 0.919, 3.944], [4.773, 0.919, 0.657], [3.182, 1.837, 6.573], [3.182, 1.837, 8.544], [4.773, 0.919, 9.202], [4.773, 0.919, 5.915], [1.591, 4.593, 1.315], [1.591, 4.593, 3.286], [3.182, 3.674, 3.944], [3.182, 3.674, 0.657], [1.591, 4.593, 6.573], [1.591, 4.593, 8.544], [3.182, 3.674, 9.202], [3.182, 3.674, 5.915]]}, "structure_after_relaxing": {"cell_A": [[6.364, 0.0, 0.0], [-3.182, 5.511, 0.0], [0.0, 0.0, 10.562]], "symbols": ["Mg", "O", "Zn", "O", "Zn", "O", "Zn", "O", "Zn", "O", "Mg", "O", "Zn", "O", "Zn", "O", "Zn", "O", "Zn", "O", "Zn", "O", "Zn", "O", "Zn", "O", "Zn", "O", "Zn", "O", "Zn", "O"], "positions_A": [[0.0, 1.828, 1.321], [-0.0, 1.856, 3.274], [1.576, 0.921, 3.963], [1.583, 0.92, 0.656], [-0.0, 1.843, 6.623], [-0.0, 1.837, 8.585], [1.597, 0.916, 9.255], [1.587, 0.919, 5.93], [-1.586, 4.595, 1.33], [-1.579, 4.59, 3.296], [0.0, 3.674, 3.969], [0.0, 3.658, 0.664], [-1.588, 4.591, 6.613], [-1.59, 4.591, 8.575], [-0.0, 3.679, 9.263], [-0.0, 3.674, 5.922], [3.182, 1.827, 1.324], [3.182, 1.835, 3.292], [4.788, 0.921, 3.963], [4.781, 0.92, 0.656], [3.182, 1.838, 6.599], [3.182, 1.838, 8.567], [4.767, 0.916, 9.255], [4.777, 0.919, 5.93], [1.586, 4.596, 1.33], [1.579, 4.59, 3.296], [3.182, 3.683, 3.954], [3.182, 3.673, 0.655], [1.588, 4.591, 6.613], [1.59, 4.591, 8.575], [3.182, 3.673, 9.253], [3.182, 3.678, 5.925]]}}, "second_layer": {"material": "ZnO", "cell": "four atoms", "unstrained_a_by_Vegards_law_A": 3.228, "mean_strain_in_plane_percent": -1.43, "strain_along_growth_axis_percent": 1.45, "mean_tensile_stress_in_plane_GPa": -3.3, "mean_bond_lengths_A": {"Zn–O": 1.96}, "band_gap_eV": {"HSE06": 2.476, "HSE06 with spin–orbit coupling": 2.459}, "HSE06_valleys_above_conduction_edge_eV": {"Γ": [0.0], "U": [4.8, 4.8, 4.8], "M": [5.43, 5.43, 5.43], "K": [6.59]}, "r2SCAN_splitting_of_top_two_valence_bands_eV": 0.031, "structure_before_relaxing": {"cell_A": [[3.182, 0.0, 0.0], [-1.591, 2.756, 0.0], [0.0, 0.0, 5.259]], "symbols": ["Zn", "O", "Zn", "O"], "positions_A": [[0.0, 1.837, 1.315], [0.0, 1.837, 3.287], [1.591, 0.919, 3.944], [1.591, 0.919, 0.657]]}, "structure_after_relaxing": {"cell_A": [[3.182, 0.0, 0.0], [-1.591, 2.756, 0.0], [0.0, 0.0, 5.29]], "symbols": ["Zn", "O", "Zn", "O"], "positions_A": [[0.0, 1.837, 1.333], [0.0, 1.837, 3.295], [1.591, 0.919, 3.978], [1.591, 0.919, 0.651]]}}, "superlattice_before_relaxing": {"cell_A": [[6.364, 0.0, 0.0], [-3.182, 5.511, 0.0], [0.0, 0.0, 31.712]], "symbols": ["Mg", "O", "Zn", "O", "Zn", "O", "Zn", "O", "Zn", "O", "Mg", "O", "Zn", "O", "Zn", "O", "Zn", "O", "Zn", "O", "Zn", "O", "Zn", "O", "Zn", "O", "Zn", "O", "Zn", "O", "Zn", "O", "Mg", "O", "Zn", "O", "Zn", "O", "Mg", "O", "Zn", "O", "Zn", "O", "Zn", "O", "Zn", "O", "Zn", "O", "Zn", "O", "Zn", "O", "Zn", "O", "Zn", "O", "Zn", "O", "Zn", "O", "Zn", "O", "Zn", "O", "Zn", "O", "Zn", "O", "Zn", "O", "Zn", "O", "Zn", "O", "Zn", "O", "Zn", "O", "Zn", "O", "Zn", "O", "Zn", "O", "Zn", "O", "Zn", "O", "Zn", "O", "Zn", "O", "Zn", "O"], "positions_A": [[0.0, 1.828, 1.321], [-0.0, 1.856, 3.274], [1.576, 0.921, 3.963], [1.583, 0.92, 0.656], [-0.0, 1.843, 6.623], [-0.0, 1.837, 8.585], [1.597, 0.916, 9.255], [1.587, 0.919, 5.93], [-1.586, 4.595, 1.33], [-1.579, 4.59, 3.296], [0.0, 3.674, 3.969], [0.0, 3.658, 0.664], [-1.588, 4.591, 6.613], [-1.59, 4.591, 8.575], [-0.0, 3.679, 9.263], [-0.0, 3.674, 5.922], [3.182, 1.827, 1.324], [3.182, 1.835, 3.292], [4.788, 0.921, 3.963], [4.781, 0.92, 0.656], [3.182, 1.838, 6.599], [3.182, 1.838, 8.567], [4.767, 0.916, 9.255], [4.777, 0.919, 5.93], [1.586, 4.596, 1.33], [1.579, 4.59, 3.296], [3.182, 3.683, 3.954], [3.182, 3.673, 0.655], [1.588, 4.591, 6.613], [1.59, 4.591, 8.575], [3.182, 3.673, 9.253], [3.182, 3.678, 5.925], [0.0, 1.828, 11.883], [-0.0, 1.856, 13.836], [1.576, 0.921, 14.525], [1.583, 0.92, 11.218], [-1.586, 4.595, 11.892], [-1.579, 4.59, 13.858], [0.0, 3.674, 14.531], [0.0, 3.658, 11.226], [3.182, 1.827, 11.886], [3.182, 1.835, 13.854], [4.788, 0.921, 14.525], [4.781, 0.92, 11.218], [1.586, 4.596, 11.892], [1.579, 4.59, 13.858], [3.182, 3.683, 14.516], [3.182, 3.673, 11.217], [0.0, 1.837, 17.176], [0.0, 1.837, 19.138], [1.591, 0.919, 19.821], [1.591, 0.919, 16.494], [0.0, 1.837, 22.466], [0.0, 1.837, 24.428], [1.591, 0.919, 25.11], [1.591, 0.919, 21.783], [0.0, 1.837, 27.755], [0.0, 1.837, 29.718], [1.591, 0.919, 30.4], [1.591, 0.919, 27.073], [-1.591, 4.593, 17.176], [-1.591, 4.593, 19.138], [-0.0, 3.674, 19.821], [-0.0, 3.674, 16.494], [-1.591, 4.593, 22.466], [-1.591, 4.593, 24.428], [-0.0, 3.674, 25.11], [-0.0, 3.674, 21.783], [-1.591, 4.593, 27.755], [-1.591, 4.593, 29.718], [-0.0, 3.674, 30.4], [-0.0, 3.674, 27.073], [3.182, 1.837, 17.176], [3.182, 1.837, 19.138], [4.773, 0.919, 19.821], [4.773, 0.919, 16.494], [3.182, 1.837, 22.466], [3.182, 1.837, 24.428], [4.773, 0.919, 25.11], [4.773, 0.919, 21.783], [3.182, 1.837, 27.755], [3.182, 1.837, 29.718], [4.773, 0.919, 30.4], [4.773, 0.919, 27.073], [1.591, 4.593, 17.176], [1.591, 4.593, 19.138], [3.182, 3.674, 19.821], [3.182, 3.674, 16.494], [1.591, 4.593, 22.466], [1.591, 4.593, 24.428], [3.182, 3.674, 25.11], [3.182, 3.674, 21.783], [1.591, 4.593, 27.755], [1.591, 4.593, 29.718], [3.182, 3.674, 30.4], [3.182, 3.674, 27.073]]}, "superlattice_after_relaxing": {"cell_A": [[6.364, 0.0, 0.0], [-3.182, 5.511, 0.0], [0.0, 0.0, 31.712]], "symbols": ["Mg", "O", "Zn", "O", "Zn", "O", "Zn", "O", "Zn", "O", "Mg", "O", "Zn", "O", "Zn", "O", "Zn", "O", "Zn", "O", "Zn", "O", "Zn", "O", "Zn", "O", "Zn", "O", "Zn", "O", "Zn", "O", "Mg", "O", "Zn", "O", "Zn", "O", "Mg", "O", "Zn", "O", "Zn", "O", "Zn", "O", "Zn", "O", "Zn", "O", "Zn", "O", "Zn", "O", "Zn", "O", "Zn", "O", "Zn", "O", "Zn", "O", "Zn", "O", "Zn", "O", "Zn", "O", "Zn", "O", "Zn", "O", "Zn", "O", "Zn", "O", "Zn", "O", "Zn", "O", "Zn", "O", "Zn", "O", "Zn", "O", "Zn", "O", "Zn", "O", "Zn", "O", "Zn", "O", "Zn", "O"], "positions_A": [[0.0, 1.83, 1.321], [0.0, 1.858, 3.273], [1.576, 0.922, 3.964], [1.581, 0.922, 0.659], [0.0, 1.844, 6.621], [0.0, 1.838, 8.585], [1.595, 0.916, 9.259], [1.588, 0.919, 5.932], [-1.586, 4.596, 1.334], [-1.578, 4.589, 3.301], [-0.0, 3.673, 3.968], [-0.0, 3.657, 0.665], [-1.586, 4.591, 6.615], [-1.589, 4.592, 8.578], [-0.0, 3.677, 9.269], [0.0, 3.674, 5.918], [3.182, 1.829, 1.327], [3.182, 1.837, 3.294], [4.788, 0.922, 3.964], [4.783, 0.922, 0.659], [3.182, 1.837, 6.609], [3.182, 1.837, 8.574], [4.769, 0.916, 9.259], [4.776, 0.919, 5.932], [1.586, 4.596, 1.334], [1.578, 4.589, 3.301], [3.182, 3.683, 3.963], [3.182, 3.675, 0.657], [1.586, 4.591, 6.615], [1.589, 4.592, 8.579], [3.182, 3.674, 9.254], [3.182, 3.676, 5.932], [0.0, 1.827, 11.886], [0.0, 1.855, 13.836], [1.578, 0.919, 14.524], [1.58, 0.922, 11.221], [-1.586, 4.595, 11.891], [-1.577, 4.587, 13.856], [-0.0, 3.671, 14.524], [0.0, 3.654, 11.232], [3.182, 1.828, 11.887], [3.182, 1.835, 13.852], [4.786, 0.919, 14.523], [4.784, 0.922, 11.221], [1.587, 4.595, 11.891], [1.577, 4.587, 13.856], [3.182, 3.682, 14.516], [3.182, 3.673, 11.217], [-0.0, 1.843, 17.17], [-0.0, 1.838, 19.134], [1.592, 0.919, 19.813], [1.589, 0.919, 16.488], [-0.0, 1.837, 22.464], [-0.0, 1.837, 24.429], [1.591, 0.919, 25.111], [1.591, 0.919, 21.78], [-0.0, 1.837, 27.76], [0.0, 1.837, 29.728], [1.595, 0.916, 30.406], [1.59, 0.919, 27.077], [-1.587, 4.59, 17.166], [-1.591, 4.593, 19.131], [-0.0, 3.675, 19.814], [-0.0, 3.674, 16.472], [-1.591, 4.593, 22.464], [-1.591, 4.593, 24.43], [-0.0, 3.674, 25.111], [-0.0, 3.675, 21.781], [-1.591, 4.593, 27.756], [-1.59, 4.592, 29.722], [-0.0, 3.678, 30.41], [-0.0, 3.674, 27.076], [3.182, 1.838, 17.162], [3.182, 1.837, 19.128], [4.772, 0.919, 19.813], [4.775, 0.919, 16.488], [3.182, 1.837, 22.464], [3.182, 1.837, 24.43], [4.773, 0.919, 25.111], [4.773, 0.919, 21.78], [3.182, 1.837, 27.756], [3.182, 1.838, 29.722], [4.769, 0.916, 30.406], [4.774, 0.919, 27.077], [1.587, 4.59, 17.166], [1.591, 4.593, 19.131], [3.182, 3.674, 19.812], [3.182, 3.676, 16.484], [1.591, 4.593, 22.464], [1.591, 4.593, 24.43], [3.182, 3.674, 25.111], [3.182, 3.674, 21.78], [1.591, 4.593, 27.756], [1.59, 4.592, 29.722], [3.182, 3.675, 30.405], [3.182, 3.675, 27.075]]}, "run_times": ["r²SCAN+rVV10 relaxation of a strained layer in VASP, 2 runs (4 to 32 atoms): 108 to 1,700 s each on 16 vCPUs (AMD EPYC).", "r²SCAN and HSE06 levels of a strained layer in VASP, 2 runs (4 to 32 atoms): 408 to 2,285 s each on 16 vCPUs (AMD EPYC).", "r²SCAN levels of a strained layer, without and with spin–orbit coupling, in VASP, 2 runs (4 to 32 atoms): 99 to 686 s each on 16 vCPUs (AMD EPYC).", "r²SCAN relaxation of the superlattice in VASP, 2 runs (96 atoms): 1,813 to 2,256 s each on 60 vCPUs (Intel Xeon)."]}